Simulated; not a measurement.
{"formula": "Ca(H2PO4)2·H2O", "space_group": "P-1", "property": "one free layer's structure and bands, and the energy to peel it off the crystal", "method": {"name": "r²SCAN+rVV10, with HSE06 for the gap that is marked so", "program": "dft", "known_error": "In our tests its exfoliation energies lay within the wide scatter of measurements for three crystals and 35% under the one measurement for a fourth, the gaps of 11 monolayers were on average a fifth narrower than tunnelling spectra give on a substrate (which itself narrows them), and the ionisation energies of three dichalcogenides were within 0.15 eV of the usual values on a substrate, so that with the narrow gaps their affinities came out 0.4 to 0.6 eV too large, while wide-gap BN's ionisation energy was 1.5 eV too small. Those tests were all without HSE06."}, "notes": ["Energies are for each Å² that the layer has in the crystal.", "The layers touch through hydrogen atoms and may be held by hydrogen bonds, which hold none of the crystals in our tests.", "Here k is in the reciprocal vectors of the layer's cell.", "The layer's values leave out spin–orbit coupling.", "The shortest contact between the crystal's layers is H–O.", "The layer was relaxed with about 14 Å of vacuum between its images, keeping its symmetry, and wasn't tested for distortions or unstable vibrations. Its cell is converged to about 0.3% by its stress, with any steps made between relaxations in fixed cells.", "The space group and the ground state are the bulk crystal's, as are the sizes of the errors in the later notes, though their warnings about the method hold for the layer too.", "The remaining notes are on the crystal's structure and ground state.", "The gap in r²SCAN+rVV10 is typically 20 to 30% too narrow, by our tests."], "caution": "Some of these results are doubtful; see the notes after them.", "values": {"exfoliation_energy_meV_per_Å2": 51.4, "exfoliation_energy_meV_per_atom": 45, "exfoliation_energy_without_relaxing_the_layer_meV_per_Å2": 85.8, "layer_band_gap_eV": 5.96, "layer_gap_is_direct": null, "layer_least_direct_gap_eV": 5.98, "layer_least_direct_gap_at": "Γ", "layer_band_gap_hse06_eV": 6.88, "layer_ionisation_energy_eV": 6.95, "layer_electron_affinity_eV": 0.99, "layer_magnetic_order": "none", "layer_thickness_between_outermost_nuclei_Å": 11.92, "layer_strain_when_freed_percent": {"least": -3.8, "greatest": 0.0}, "layer_spacing_in_the_crystal_Å": 11.71, "shortest_contact_between_layers_Å": 1.62}, "structure": {"free_layer": {"layer_group_in_its_standard_setting": "p-1", "cell": {"a": 5.372, "b": 6.079, "gamma": 112.8}, "columns": ["element", "x", "y", "height_Å"], "atoms": [["Ca", 0.0, 0.7474, -1.219], ["Ca", 0.0, 0.2526, 1.219], ["H", 0.6638, 0.7962, -5.96], ["H", 0.355, 0.1304, -4.672], ["H", 0.0215, 0.4411, -3.798], ["H", 0.2261, 0.7055, -3.752], ["H", 0.3674, 0.4838, -2.559], ["H", 0.644, 0.0041, -2.372], ["H", 0.356, 0.9959, 2.372], ["H", 0.6326, 0.5162, 2.559], ["H", 0.7739, 0.2945, 3.752], ["H", 0.9785, 0.5589, 3.798], ["H", 0.645, 0.8696, 4.672], ["H", 0.3362, 0.2039, 5.96], ["P", 0.916, 0.0067, -4.377], ["P", 0.4998, 0.2464, -1.223], ["P", 0.5002, 0.7536, 1.223], ["P", 0.084, 0.9933, 4.377], ["O", 0.701, 0.7716, -5.042], ["O", 0.1933, 0.9916, -4.873], ["O", 0.8821, 0.2257, -4.854], ["O", 0.1372, 0.5693, -3.173], ["O", 0.8896, 0.9643, -2.885], ["O", 0.5292, 0.4587, -2.211], ["O", 0.4687, 0.0198, -2.094], ["O", 0.7648, 0.3396, -0.494], ["O", 0.2447, 0.1653, -0.42], ["O", 0.7553, 0.8347, 0.42], ["O", 0.2352, 0.6604, 0.494], ["O", 0.5313, 0.9802, 2.094], ["O", 0.4708, 0.5413, 2.211], ["O", 0.1104, 0.0357, 2.885], ["O", 0.8628, 0.4307, 3.173], ["O", 0.1179, 0.7742, 4.854], ["O", 0.8067, 0.0085, 4.873], ["O", 0.299, 0.2284, 5.042]], "relaxed_in": "r²SCAN+rVV10"}, "bulk_crystal": {"cell": {"a": 5.582, "b": 6.139, "c": 11.851, "alpha": 93.12, "beta": 96.38, "gamma": 114.05}, "sites": [["Ca", "2i", 0.0388, 0.2746, 0.1035], ["H", "2i", 0.0462, 0.2147, 0.4922], ["H", "2i", 0.0494, 0.639, 0.3079], ["H", "2i", 0.1611, 0.618, 0.6948], ["H", "2i", 0.3105, 0.4338, 0.7927], ["H", "2i", 0.3416, 0.7928, 0.522], ["H", "2i", 0.4363, 0.0452, 0.1954], ["P", "2i", 0.2708, 0.1136, 0.3738], ["P", "2i", 0.4692, 0.2226, 0.902], ["O", "2i", 0.0698, 0.5015, 0.7458], ["O", "2i", 0.1504, 0.2763, 0.4288], ["O", "2i", 0.1735, 0.8716, 0.4216], ["O", "2i", 0.2143, 0.0984, 0.2456], ["O", "2i", 0.2384, 0.1593, 0.9671], ["O", "2i", 0.253, 0.6718, 0.0348], ["O", "2i", 0.4061, 0.9779, 0.8281], ["O", "2i", 0.4178, 0.7538, 0.594], ["O", "2i", 0.4787, 0.4153, 0.817]], "relaxed_in": "r²SCAN+rVV10", "starting_structure": "a measured one from the Crystallography Open Database"}}, "ground_state": {"method": "r²SCAN+rVV10", "program": "dft", "energy_above_hull_meV_per_atom": 0, "magnetic_order": "none"}, "notes_on_the_results": {"notes": ["The layer changes its shape when it's freed, with atoms moving by up to 1.8 Å.", "The layer's gap comes out indirect, with its valence top at a point near k = (0, 0.17) and its conduction bottom at Γ, but by under 0.1 eV, too little for the method to settle.", "In HSE06, by the DFT code, at the same positions and without spin–orbit coupling, the layer's gap is 6.88 eV, direct or nearly so. The crystal's gap in HSE06 is 7.54 eV.", "The lowest empty level lies so near the vacuum's that it may be a diffuse state, which spreads out from the layer's faces. Its depth, and so the gap and the affinity, can depend much on the functional."]}, "run_times": {"this_property": ["r²SCAN+rVV10 single point, 15 runs (36 atoms): from 8 s to 15 s (both of those: 48 k-points) on 16 vCPUs (AMD EPYC), summing to 2.8 min.", "r²SCAN+rVV10 relaxation in a fixed cell, 9 runs (36 atoms): from 17 s (16 k-points, cell with vacuum, 7 steps) to 34 s (48 k-points, 19 steps) on 16 vCPUs (AMD EPYC), summing to 3.5 min.", "r²SCAN+rVV10 single point with band energies, 2 runs (36 atoms, 20 k-points, cell with vacuum): 19 s (bands at 31 k-points) and 40 s (bands at 67 k-points) on 16 vCPUs (AMD EPYC).", "HSE06 single point with band energies (36 atoms, 12 k-points, bands at 1 k-point, cell with vacuum): 24 s on 32 vCPUs (AMD EPYC).", "HSE06 single point with band energies (36 atoms, 18 k-points, bands at 1 k-point): 22 s on 16 vCPUs (AMD EPYC).", "Together these used 2.2 vCPU-hours."]}}